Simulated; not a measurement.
{"formula": "TlTaOBr2Cl2", "space_group": "C2", "property": "band gap", "method": {"name": "HSE06, without phonons or spin–orbit coupling, but for the values that name the coupling", "program": "dft", "known_error": "In our tests on 25 oxides of early transition metals to which it gave 2 to 4 eV, HSE06 missed the measured gap, mostly an edge of absorption, by 0.4 eV on average, and was usually too wide."}, "notes": ["The change that spin–orbit coupling makes to the gap is from HSE06 made self-consistent with it.", "In our tests on five halides of Tl or Pb, HSE06's gap with the coupling was 0.4 to 1.0 eV narrower than the measured one.", "Coordinates of k are in the reciprocal axes of the conventional cell."], "values": {"band_gap_eV": 2.71, "gap_type": "indirect", "valence_top_at": "zone-boundary point k = (0, 0, 0.5)", "conduction_bottom_at": "zone-boundary point k = (0.5, 0.5, 0)", "least_direct_gap_eV": 3.16, "least_direct_gap_at": "zone-boundary point k = (0, 0, 0.5)", "band_gap_with_spin_orbit_eV": 2.64, "least_direct_gap_with_spin_orbit_eV": 3.05}, "structure": {"cell": {"a": 12.579, "b": 3.881, "c": 7.606, "beta": 107.85}, "sites": [["Tl", "2a", 0, 0, 0], ["Ta", "2b", 0, 0.4719, 0.5], ["O", "2b", 0, 0.9982, 0.5], ["Br", "4c", 0.1542, 0.5055, 0.8091], ["Cl", "4c", 0.136, 0.5064, 0.3412]], "relaxed_in": "r²SCAN+rVV10", "starting_structure": "a calculated one from the Open Quantum Materials Database"}, "ground_state": {"method": "r²SCAN+rVV10", "program": "dft", "energy_above_hull_meV_per_atom": 0, "band_gap_eV": 2.14, "band_gap_with_spin_orbit_eV": 2.07, "magnetic_order": "none"}, "run_times": {"this_property": ["HSE06 single point with band energies, 2 runs (7 atoms): 8 s (30 k-points, bands at 1 k-point) and 24 s (60 k-points, bands at 3 k-points) on 16 vCPUs (Intel Xeon).", "HSE06+SOC single point with band energies (7 atoms, 30 k-points, bands at 1 k-point): 77 s on 16 vCPUs (Intel Xeon).", "Together these used 29 vCPU-minutes."]}}